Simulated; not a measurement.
{"formula": "MnAlO4", "space_group": "I4_1md", "property": "optical response and colour of a metal", "method": {"name": "r²SCAN+U (U = 1.7 eV on Mn)", "program": "dft", "known_error": "In our tests on 21 metals, its reflectance near 633 nm missed the measured one by 4 percentage points in the median, but by 19 to 28 in copper, TiN and AuAl₂, and in an earlier test by 38 in VN."}, "notes": ["The spectrum is that of independent particles, without local fields or spin–orbit coupling. The free electrons' damping isn't calculated, but taken as 0.1 eV. The transitions between bands are smeared by 0.1 eV, and their lifetimes, which would smooth peaks and dips, are left out.", "A reflectance is a flat surface's at normal incidence, and the colour is that of its mirror reflection in daylight. They and ε are means over polarisations. The film is free-standing and has that mean ε, and the sunlight is AM1.5G. The sphere is far smaller than the wavelength, and a value for a range is a mean over photon energy.", "These are the figures of the magnetic order that is given, and can change much with that order. The plasma energy and colour can be far off if the moments are false.", "The lowest plasmon is taken as the first energy at which ε₁ rises through zero with an ε₂ under 2, or under 5 if that zero is sharp. The strongest peak of energy loss can lie far higher.", "The remaining notes are on the crystal's structure and ground state.", "r²SCAN+U can choose the wrong magnetic order, or give one to a crystal that really has none."], "caution": "The crystal's structure or ground state is in some doubt; see the notes after the results.", "structure": {"cell": {"a": 6.2, "c": 5.708}, "sites": [["Mn", "4a", 0, 0, 0], ["Al", "4a", 0, 0, 0.4919], ["O", "8b", 0, 0.302, 0.4935], ["O", "8b", 0, 0.3046, 0.9942]], "relaxed_in": "r²SCAN+U (U = 1.7 eV on Mn)", "starting_structure": "a calculated one from the Alexandria database"}, "values": {"unscreened_plasma_energy_of_free_electrons_eV": 0.94, "least_unscreened_plasma_energy_over_polarisations_eV": 0.83, "polarisation_of_plasmon_and_onset": "across c", "lowest_plasmon_eV": 7.76, "interband_onset_eV": null, "reflectance_percent": {"450 nm": 24, "550 nm": 22, "633 nm": 19, "650 nm": 19}, "permittivity_at_633_nm": {"ε1": 5.7, "ε2": 2.2}, "interband_ε2": {"0.5 eV": 24, "0.75 eV": 8.2, "1 eV": 3.8, "1.25 eV": 2.4, "1.5 eV": 1.8, "2 eV": 2.2, "3 eV": 3.7, "5 eV": 6.4}, "colour_CIELAB": {"L*": 54, "a*": -3, "b*": -3, "C*": 4}, "sunlight_absorbed_by_an_opaque_piece_percent": 75, "daylight_through_a_10_nm_film_percent": 69, "width_of_hyperbolic_range_eV": 0.0, "absorption_of_a_small_sphere_in_water_um2_per_um3": {"400 to 700 nm": 8.7, "700 to 1350 nm": 9.7}, "mean_interband_ε2_from_800_to_2500_nm": 6.1}, "ground_state": {"method": "r²SCAN+U", "program": "dft", "energy_above_hull_meV_per_atom": 125, "magnetic_order": "ferromagnetic"}, "notes_on_the_results": {"notes": ["The free electrons' plasma energy is 0.94 eV (1.0 across c and 0.8 along c). The plasmon is given for light polarised across c, where the crystal conducts best. That polarisation's ε₁ first rises through zero at 1.10 eV, but with an ε₂ of 3.7 that is too damped to count as a plasmon. With such a loss a zero counts only if its width is under a fifth of its energy, and this one's width is 0.53 eV. The lowest zero that is sharp, or has little loss, is the plasmon at 7.76 eV. By axis, the lowest plasmons are: 7.76 eV (a zero at 1.10 eV is too damped) across c and 1.07 eV along c.", "Up to 8 eV, the mean ε₂ of the transitions between bands has a local peak of 8.8 at 4.0 eV. For light polarised across c, the ε₂ of the transitions between bands is already over 1 at 0.3 eV, the lowest energy that is looked at, so no onset is given. A clear window, in which it stays under 1 just above the plasmon, is looked for only where the plasmon lies under 5 eV.", "Between 0.5 and 5 eV, a small sphere of it in water absorbs with its most prominent peak at 0.94 eV, where its cross-section for each volume is 22 μm² per μm³ and ε is −2.4 + 2.6i. By 5 eV that cross-section has risen further, to 54. The sphere's plasmon needs ε₁ near −3.5 and a small ε₂.", "From 5.26 eV to 6.03 eV, ε₁ is negative for one polarisation and positive for another, and that is the widest of several such stretches. But to count as hyperbolic it has to be larger in size than ε₂ in both, and no such range is 0.05 eV wide. Within that stretch it comes nearest at 5.64 eV, where ε is −0.89 + 4.1i across c and 1.2 + 5.6i along c.", "The remaining notes are on the crystal's structure and ground state.", "The crystal comes out as a metal with its U, which suits insulators: a U favours moments, and an order of charges or orbitals that would open a gap can be missed."]}, "run_times": {"this_property": ["r²SCAN+U single point with independent-particle optics (12 atoms, 768 k-points, 384-point k-mesh for the optics, 94 bands, k·p interpolation between the k-points, spin-polarised): 37 s on 16 vCPUs (AMD EPYC)."]}}